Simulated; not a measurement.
{"formula": "PdAl", "space_group": "P2_13", "property": "orbital make-up of the electronic states", "method": {"name": "r²SCAN, with Löwdin's projections of the states", "program": "our DFT code", "known_error": "In our tests on 61 crystals, our DFT code and VASP agreed within 0.05 eV on a centre and 1 point on a share nine times in ten, but another choice of orbitals often changes a share by 10 to 60% of itself, and typically moves a centre by 0.1 eV, or by 0.3 for an early metal's d and 0.7 for a metal's p."}, "notes": ["Our DFT code projects the states on free atoms' orbitals, made orthogonal by Löwdin's method, and our own script averages over energy, so counts and shares are approximate.", "A shell's centre is the mean energy of the middle 80% of its filled states, over all its element's atoms, and its marks are the means around their 10% and 90% points. Its count includes its share of the bonds, so a formally empty shell has one too.", "Energies are from the Fermi level, and states are counted down to −12 eV, or −17 for Al 3p. A shell may have gaps between its marks, so its centre is a mean and needn't be a level. Weight in a distant band can pull a mark far out, and the centre too.", "Densities of states are of both spins, and are converged to about 5%, except beside narrow peaks and in dips. Those at the Fermi level are averaged over about 0.1 eV, so beside a steep edge they take in its tail.", "The rest of the states lies in shells that aren't named, such as most elements' outer s, or in no orbital, as between the atoms. Most metals' empty p shells aren't projected on, so their neighbours' counts and shares take in part of that weight."], "caution": "The crystal's structure or ground state is in some doubt; see the notes after the results.", "values": {"filled_shells": {"Pd 4d": {"electrons_per_atom": 9.3, "centre_eV": -3.81, "lower_mark_eV": -5.7, "upper_mark_eV": -2.2}, "Al 3p": {"electrons_per_atom": 2.1, "centre_eV": -3.88, "lower_mark_eV": -7.6, "upper_mark_eV": -0.6}}, "states_at_the_fermi_level_per_eV_per_atom": 0.25, "mean_states_per_eV_per_atom_in_ranges_from_the_fermi_level": {"−1.5 to 0 eV": 0.37, "−0.3 to 0 eV": 0.37, "0 to 0.3 eV": 0.15, "0 to 1.5 eV": 0.19}, "shares_at_the_fermi_level_percent": {"Al 3p": 52, "Pd 4d": 27, "the rest": 21}, "states_at_the_fermi_level_per_eV_per_atom_of_its_element": {"Pd 4d": 0.14, "Al 3p": 0.27}}, "structure": {"cell": {"a": 4.865}, "sites": [["Pd", "4a", 0.1023, 0.1023, 0.1023], ["Al", "4a", 0.4056, 0.4056, 0.4056]], "relaxed_in": "r²SCAN", "starting_structure": "a calculated one from the Materials Project"}, "ground_state": {"method": "r²SCAN", "program": "our DFT code", "energy_above_hull_meV_per_atom": 0, "magnetic_order": "none"}, "notes_on_the_results": {"notes": ["Within 1.5 eV of the Fermi level the density of states, per eV and atom and averaged over about 0.1 eV, is highest (0.43) at −0.45 eV. Within 1.5 eV of the Fermi level it is lowest (0.094) at +0.40 eV.", "The remaining notes are on the crystal's structure and ground state.", "Only estimates put some other structures of this formula higher, so one may still be lower. They rest partly on a stored DFT result in VASP's r²SCAN+rVV10, shifted by a fit to the scale of our DFT code's r²SCAN, and partly on a structure that a learned potential relaxed, and DFT didn't."]}, "run_times": {"this_property": ["Our DFT code, r²SCAN single point with density of states (8 atoms, 7×7×7 k-mesh, 14×14×14 k-mesh for the density of states): 62 s on 4 vCPUs (Intel Xeon)."]}}